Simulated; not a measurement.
{"material": "amorphous Hf₀.₈Al₀.₂O₁.₉ on GaAs", "family": "amorphous insulators on silicon, germanium and other cubic channels", "design": {"channel": "GaAs", "host": "Hf", "guest": "Al", "share": 0.2, "nitrogen": 0}, "what": "one cell of amorphous Hf₀.₈Al₀.₂O₁.₉", "formula": "Al8Hf32O76", "method": "Quenched from the melt with the learned potential PET-MAD, which also gave the vibrations, and relaxed with its cell in r²SCAN (our DFT code). The gap with vibrations is from one snapshot, so its difference from the gap at rest is noisy. A gap is at Γ. It passes over one filled level for every 20 anions, and up to as many empty ones that are spread over fewer than ten atoms. The optical permittivity is from r²SCAN in VASP.", "check_against_measurements": {"summary": "This method failed its check, against internal photoemission from one group on 12 channels and photoemission from seven groups on silicon. Between channels, a change in the insulator's conduction edge over the channel's valence edge was 0.68 eV off (root mean square), where 0.5 was allowed and predicting no change gives 0.70. A change of insulator was 0.69 eV off for electrons, against 0.64, and 0.87 for holes, against 0.92. Without silica, both were about twice as far off as predicting no change. Against internal photoemission, the conduction edges of insulators other than silica lay 0.5 eV too low on silicon, on average, and 0.5 eV too high on germanium. Barriers for holes were 0.7 eV too high on average, and Al₂O₃'s and HfO₂'s on silicon 0.9 to 2.3 eV too high. Nine of the alloy channels weren't compared, SiGe among them. The channel's gap, which the barrier for electrons subtracts, is unchecked, as are the density, the permittivity and the bonds.", "properties": {}}, "caveats": ["By our own rule, a cell is partly crystallised if its cations' strongest Bragg peak is over half a perfect crystal's. Glassy ones have 0.15 to 0.4 of it, and some lie between.", "The hybrid's gaps of these glasses can miss those of real films by about 2 eV either way. Silica's is 9.9 eV against a measured 8.9 (Afanas'ev and Stesmans, 2000)."], "quench_ps": 13.8, "partly_crystallised": false, "density_g_cm3": 7.54, "optical_permittivity_zz": 3.611, "gap_ev": {"r2scan": 4.826, "hse06": 5.817, "dielectric_dependent_pbe0": 6.848, "dielectric_dependent_pbe0_with_vibrations": 6.465}, "cations": {"Al": {"anions_around": 4.625, "median_bond_angstrom": 1.8}, "Hf": {"anions_around": 6.469, "median_bond_angstrom": 2.113}}, "largest_force_left_ev_angstrom": 0.035, "structure_from_learned_potential": {"lattice_angstrom": [[11.66, 0.0, 0.0], [0.0, 11.66, 0.0], [0.0, 0.0, 11.66]], "sites_fractional": [["Al", 0.4413, 0.9368, 0.2351], ["O", 0.5618, 0.1769, 0.6563], ["O", 0.7979, 0.3298, 0.3115], ["O", 0.8652, 0.4369, 0.0209], ["O", 0.0263, 0.8286, 0.8804], ["O", 0.3612, 0.2052, 0.3832], ["Hf", 0.5307, 0.521, 0.4621], ["Al", 0.6548, 0.3755, 0.2734], ["O", 0.9862, 0.5608, 0.2591], ["Hf", 0.2617, 0.8172, 0.3668], ["O", 0.2776, 0.7164, 0.0012], ["O", 0.7909, 0.087, 0.3184], ["Hf", 0.2187, 0.8764, 0.6409], ["Hf", 0.7134, 0.1234, 0.1739], ["O", 0.249, 0.4913, 0.1857], ["O", 0.2927, 0.385, 0.9592], ["O", 0.7516, 0.2988, 0.5947], ["Hf", 0.5254, 0.1819, 0.826], ["O", 0.6779, 0.0451, 0.785], ["O", 0.1457, 0.1448, 0.793], ["Hf", 0.5796, 0.5244, 0.7814], ["Al", 0.9329, 0.2999, 0.0325], ["O", 0.5514, 0.0368, 0.2401], ["O", 0.5539, 0.3516, 0.8523], ["Al", 0.2519, 0.1779, 0.6895], ["Hf", 0.6329, 0.8459, 0.7978], ["O", 0.177, 0.1666, 0.5371], ["O", 0.6672, 0.4064, 0.1194], ["O", 0.1268, 0.3828, 0.3655], ["O", 0.0257, 0.3368, 0.1541], ["O", 0.3037, 0.9744, 0.2994], ["O", 0.9468, 0.0752, 0.8667], ["O", 0.8056, 0.855, 0.2597], ["O", 0.9902, 0.4059, 0.6988], ["Hf", 0.0944, 0.9891, 0.857], ["Hf", 0.5119, 0.8472, 0.4866], ["O", 0.4721, 0.0224, 0.4649], ["O", 0.6857, 0.8991, 0.4715], ["O", 0.5977, 0.5182, 0.297], ["Hf", 0.9297, 0.5931, 0.0715], ["Hf", 0.5213, 0.1654, 0.3607], ["O", 0.0696, 0.9612, 0.6729], ["Hf", 0.7055, 0.3692, 0.9489], ["O", 0.535, 0.4301, 0.6206], ["O", 0.9614, 0.7592, 0.1387], ["O", 0.4159, 0.8811, 0.0991], ["Hf", 0.8261, 0.4488, 0.6362], ["Al", 0.3037, 0.6257, 0.1245], ["O", 0.1159, 0.7159, 0.3925], ["O", 0.143, 0.7254, 0.6866], ["Al", 0.8051, 0.9472, 0.3812], ["Hf", 0.9548, 0.7514, 0.3172], ["Hf", 0.0678, 0.5687, 0.6765], ["Hf", 0.6685, 0.0374, 0.6035], ["O", 0.4513, 0.8183, 0.3288], ["Hf", 0.8305, 0.2192, 0.4547], ["O", 0.1969, 0.0013, 0.9902], ["O", 0.7397, 0.9887, 0.0723], ["Hf", 0.8869, 0.7494, 0.813], ["Hf", 0.749, 0.7059, 0.5618], ["Hf", 0.783, 0.078, 0.9237], ["O", 0.6268, 0.5374, 0.9523], ["Hf", 0.998, 0.2438, 0.7923], ["O", 0.9792, 0.1987, 0.6251], ["O", 0.9933, 0.183, 0.4099], ["O", 0.3068, 0.0353, 0.6401], ["O", 0.5572, 0.9061, 0.6539], ["O", 0.9251, 0.3859, 0.4817], ["O", 0.5698, 0.344, 0.4222], ["O", 0.2697, 0.6914, 0.2537], ["O", 0.4385, 0.0578, 0.9009], ["O", 0.833, 0.6867, 0.9629], ["O", 0.7762, 0.8785, 0.9014], ["O", 0.4914, 0.8165, 0.8967], ["O", 0.0011, 0.6211, 0.839], ["O", 0.2032, 0.3314, 0.6725], ["Hf", 0.3154, 0.4104, 0.7957], ["O", 0.4154, 0.5444, 0.789], ["O", 0.1334, 0.512, 0.5296], ["Hf", 0.9657, 0.4, 0.3032], ["Hf", 0.7884, 0.8138, 0.0909], ["O", 0.1918, 0.538, 0.796], ["O", 0.8899, 0.6262, 0.6556], ["O", 0.845, 0.1871, 0.0837], ["O", 0.7833, 0.6284, 0.165], ["O", 0.5974, 0.2421, 0.2273], ["O", 0.6269, 0.7579, 0.0851], ["O", 0.7892, 0.8326, 0.6833], ["O", 0.058, 0.3118, 0.9434], ["O", 0.9525, 0.9137, 0.413], ["O", 0.4539, 0.6269, 0.1033], ["O", 0.8448, 0.6974, 0.4282], ["O", 0.1029, 0.5679, 0.0238], ["O", 0.5723, 0.6884, 0.508], ["Hf", 0.3444, 0.933, 0.9472], ["Hf", 0.0189, 0.0437, 0.5221], ["O", 0.3386, 0.8099, 0.5244], ["O", 0.3631, 0.538, 0.4266], ["O", 0.835, 0.055, 0.5418], ["O", 0.7457, 0.4489, 0.7844], ["Hf", 0.0879, 0.3251, 0.5353], ["O", 0.7139, 0.5341, 0.5405], ["Hf", 0.6259, 0.5755, 0.1253], ["Hf", 0.2068, 0.546, 0.3632], ["Hf", 0.1608, 0.4125, 0.0556], ["Al", 0.4856, 0.7598, 0.0371], ["O", 0.654, 0.1574, 0.4728], ["O", 0.6489, 0.1898, 0.9675], ["O", 0.6463, 0.6829, 0.7455], ["O", 0.8428, 0.2596, 0.8789], ["Al", 0.601, 0.2984, 0.5708], ["O", 0.3706, 0.2408, 0.7661], ["O", 0.245, 0.8683, 0.8156], ["Hf", 0.1579, 0.6948, 0.8773], ["Hf", 0.3008, 0.0683, 0.4599], ["O", 0.1686, 0.9428, 0.4722]]}, "structure_after_r2scan": {"lattice_angstrom": [[11.753, -0.069, -0.06], [-0.069, 11.602, 0.01], [-0.06, 0.01, 11.539]], "sites_fractional": [["Al", 0.44, 0.937, 0.2365], ["O", 0.5614, 0.1755, 0.6535], ["O", 0.7965, 0.3278, 0.3095], ["O", 0.8695, 0.4377, 0.0198], ["O", 0.0288, 0.8275, 0.885], ["O", 0.365, 0.2069, 0.3824], ["Hf", 0.5307, 0.5191, 0.4592], ["Al", 0.6546, 0.375, 0.2713], ["O", 0.9841, 0.5636, 0.2559], ["Hf", 0.2574, 0.8197, 0.3657], ["O", 0.2871, 0.7161, 0.0012], ["O", 0.791, 0.0842, 0.3169], ["Hf", 0.2139, 0.8766, 0.6421], ["Hf", 0.7133, 0.1258, 0.1714], ["O", 0.2541, 0.4876, 0.1947], ["O", 0.2944, 0.388, 0.9678], ["O", 0.7522, 0.2969, 0.5943], ["Hf", 0.526, 0.1833, 0.8238], ["O", 0.6782, 0.0444, 0.7844], ["O", 0.1511, 0.1395, 0.7968], ["Hf", 0.5772, 0.5233, 0.7792], ["Al", 0.9354, 0.2998, 0.0293], ["O", 0.5518, 0.0352, 0.2404], ["O", 0.5559, 0.3512, 0.8516], ["Al", 0.2512, 0.1776, 0.6903], ["Hf", 0.6336, 0.845, 0.7995], ["O", 0.185, 0.1757, 0.5378], ["O", 0.6727, 0.4076, 0.1178], ["O", 0.1215, 0.3867, 0.3666], ["O", 0.0251, 0.3353, 0.1559], ["O", 0.3039, 0.977, 0.2981], ["O", 0.9532, 0.0769, 0.8748], ["O", 0.8059, 0.8516, 0.2559], ["O", 0.9847, 0.4073, 0.7013], ["Hf", 0.0965, 0.9887, 0.8647], ["Hf", 0.506, 0.8442, 0.4895], ["O", 0.4709, 0.021, 0.4659], ["O", 0.6831, 0.8948, 0.4692], ["O", 0.5996, 0.5181, 0.2948], ["Hf", 0.9333, 0.5985, 0.0509], ["Hf", 0.5222, 0.1649, 0.3586], ["O", 0.0675, 0.9598, 0.6748], ["Hf", 0.7091, 0.3696, 0.9473], ["O", 0.5384, 0.4288, 0.6174], ["O", 0.9608, 0.7618, 0.1286], ["O", 0.4185, 0.8807, 0.0994], ["Hf", 0.8242, 0.4492, 0.6356], ["Al", 0.3064, 0.6227, 0.1275], ["O", 0.1127, 0.7173, 0.3917], ["O", 0.1334, 0.7272, 0.693], ["Al", 0.8029, 0.9428, 0.3786], ["Hf", 0.9509, 0.7451, 0.3104], ["Hf", 0.0653, 0.5669, 0.682], ["Hf", 0.6693, 0.0352, 0.6021], ["O", 0.446, 0.8177, 0.33], ["Hf", 0.8308, 0.2168, 0.4535], ["O", 0.2009, 0.9973, 0.998], ["O", 0.7369, 0.9902, 0.0704], ["Hf", 0.8897, 0.7535, 0.8095], ["Hf", 0.7459, 0.7074, 0.5589], ["Hf", 0.7877, 0.0793, 0.9226], ["O", 0.6258, 0.5373, 0.9501], ["Hf", 0.0082, 0.245, 0.7925], ["O", 0.9819, 0.1966, 0.6259], ["O", 0.9937, 0.181, 0.4117], ["O", 0.3049, 0.0345, 0.6415], ["O", 0.557, 0.9038, 0.6549], ["O", 0.924, 0.3844, 0.4811], ["O", 0.5727, 0.3426, 0.4191], ["O", 0.266, 0.6913, 0.2538], ["O", 0.4361, 0.0641, 0.9032], ["O", 0.8225, 0.6873, 0.9514], ["O", 0.7838, 0.8834, 0.8988], ["O", 0.4908, 0.8187, 0.8946], ["O", 0.9973, 0.6185, 0.8563], ["O", 0.1849, 0.3282, 0.6911], ["Hf", 0.3097, 0.4101, 0.8022], ["O", 0.4138, 0.5404, 0.7854], ["O", 0.1346, 0.5114, 0.5371], ["Hf", 0.9622, 0.4033, 0.3008], ["Hf", 0.7869, 0.8139, 0.085], ["O", 0.19, 0.541, 0.8014], ["O", 0.8911, 0.6284, 0.6591], ["O", 0.8466, 0.1877, 0.0828], ["O", 0.7879, 0.6311, 0.1554], ["O", 0.596, 0.2419, 0.2227], ["O", 0.6254, 0.7581, 0.078], ["O", 0.7877, 0.8342, 0.6812], ["O", 0.0634, 0.3142, 0.9457], ["O", 0.9493, 0.9122, 0.4126], ["O", 0.4553, 0.6246, 0.1078], ["O", 0.8431, 0.6968, 0.4267], ["O", 0.1126, 0.5704, 0.032], ["O", 0.5705, 0.6866, 0.5059], ["Hf", 0.3467, 0.9346, 0.9483], ["Hf", 0.0159, 0.0392, 0.5209], ["O", 0.3332, 0.8089, 0.5261], ["O", 0.363, 0.5368, 0.4293], ["O", 0.8344, 0.0529, 0.5427], ["O", 0.7436, 0.4498, 0.7829], ["Hf", 0.085, 0.3252, 0.5365], ["O", 0.7148, 0.5344, 0.5372], ["Hf", 0.6288, 0.5771, 0.1229], ["Hf", 0.2067, 0.5471, 0.3664], ["Hf", 0.163, 0.4111, 0.065], ["Al", 0.4818, 0.7572, 0.0355], ["O", 0.6556, 0.155, 0.4703], ["O", 0.6535, 0.1911, 0.9637], ["O", 0.6431, 0.6833, 0.742], ["O", 0.8501, 0.2616, 0.8779], ["Al", 0.6029, 0.2971, 0.569], ["O", 0.3711, 0.2464, 0.7599], ["O", 0.2453, 0.869, 0.8172], ["Hf", 0.1587, 0.6958, 0.8841], ["Hf", 0.3018, 0.0712, 0.46], ["O", 0.1666, 0.9463, 0.4706]]}, "run_times": ["r²SCAN and HSE06 on the channel's crystal in our DFT code (8 atoms): 46 s on 16 vCPUs (Intel Xeon).", "melt, quench and vibrations of the glass with PET-MAD, 6 runs (116 atoms): 1,861 to 2,797 s each on 4 vCPUs (AMD EPYC).", "r²SCAN relaxation of the glass in our DFT code, 6 runs (116 atoms): 190 to 754 s each on 16 vCPUs (AMD EPYC, Intel Xeon).", "levels of the glass in our DFT code, once with HSE06 and twice with dielectric-dependent PBE0, 6 runs (116 atoms): 586 to 992 s each on 16 vCPUs (AMD EPYC, Intel Xeon).", "melt and quench of the insulator on the channel with PET-MAD, 10 runs (216 atoms): 429 to 3,243 s each on 16 vCPUs (AMD EPYC, Intel Xeon).", "r²SCAN relaxation of the stack in our DFT code, 10 runs (216 atoms): 249 to 667 s each on 16 vCPUs (AMD EPYC, Intel Xeon)."]}